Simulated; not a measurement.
{"formula": "Ra3P4", "space_group": "Fdd2", "property": "relaxed structure and formation energy", "method": {"name": "r²SCAN+rVV10", "program": "dft", "known_error": "On compounds with a large volume per atom in our tests, it missed measured formation enthalpies by 0.06 eV per atom and volumes by 1.7% on average."}, "notes": ["A learned potential took the relaxation's first steps, and DFT finished it. No distortion of lower symmetry was looked for, except any that an order of spins or orbitals brings, so the crystal may be unstable against one.", "The values with spin–orbit coupling rest on a further run, with no atom moved. All the others leave it out.", "The hull is built from a list of measured and predicted phases of these elements, in the same method. Most of those were relaxed by a learned potential and then loosely by DFT, which in a few left the potential's cell as it was.", "A label such as Ra1 counts that element's sites, in the structure's order.", "The formation energy is relative to bcc Ra and black P (measured enthalpies usually start from red P or else from white P, which lies higher).", "Our list of phases has no other structure of this formula, so none was compared.", "Nearly all the compounds of Ra from which the hull is built are copies of like elements' compounds, so a missing competing phase is likelier than usual.", "Radium has no stable isotope, so this crystal is radioactive."], "caution": "Some of these results are doubtful; see the notes after them.", "structure": {"cell": {"a": 15.193, "b": 18.567, "c": 6.394}, "sites": [["Ra", "8a", 0, 0, 0], ["Ra", "16b", 0.0074, 0.1704, 0.4881], ["P", "16b", 0.0757, 0.4964, 0.0076], ["P", "16b", 0.1, 0.1727, 0.9728]], "relaxed_in": "r²SCAN+rVV10", "before_relaxation": {"source": "a guess, made by putting other elements into another crystal's structure, with its cell estimated from like compounds, by learned potentials and a fit to DFT's volumes", "space_group": "Fdd2", "cell": {"a": 15.427, "b": 19.162, "c": 6.578}, "sites": [["Ra", "8a", 0, 0, 0], ["Ra", "16b", 0.0069, 0.1698, 0.498], ["P", "16b", 0.0741, 0.4994, 0.0087], ["P", "16b", 0.1053, 0.1768, 0.9635]]}}, "values": {"formation_energy_eV_per_atom": -1.04, "energy_above_hull_meV_per_atom": 0, "cohesive_energy_eV_per_atom": 3.78, "band_gap_eV": 0.64, "gap_is_direct": true, "least_direct_gap_eV": 0.64, "density_g_per_cm3": 5.91, "volume_Å3_per_atom": 32.21, "magnetic_order": "none", "formation_energy_with_spin_orbit_eV_per_atom": -1.042, "band_gap_with_spin_orbit_eV": 0.65, "least_direct_gap_with_spin_orbit_eV": 0.65, "dimensions_of_bonding": 3, "is_polar": true, "nearest_neighbours_Å": {"P–P": 2.25, "Ra–P": 3.22}, "neighbours": {"Ra1": "8 P at 3.22 to 3.55 Å", "Ra2": "8 P at 3.31 to 3.58 Å", "P1": "2 P at 2.25 and 2.30 Å (122° apart) and 6 Ra at 3.35 to 3.49 Å", "P2": "1 P at 2.25 Å and 6 Ra at 3.22 to 3.58 Å"}, "lowest_mixture_of_other_formulas": [{"formula": "Ra5P9", "space_group": "Fdd2", "share_of_atoms": 0.64, "formation_energy_eV_per_atom": -0.954, "structure_is_by_analogy": true}, {"formula": "Ra5P4", "space_group": "Pnma", "share_of_atoms": 0.36, "formation_energy_eV_per_atom": -1.11, "structure_is_by_analogy": true}], "energy_above_that_mixture_meV_per_atom": -30}, "notes_on_the_results": {"notes": ["With a gap as narrow as this crystal's, r²SCAN+rVV10 can put the wrong valley lowest, as it does in Ge.", "Through its 8 P, Ra1 shares faces with 6 Ra, edges with 6 Ra, and corners with 8 Ra. Through its 8 P, Ra2 shares faces with 7 Ra, edges with 5 Ra, and corners with 8 Ra.", "The relaxed crystal is itself among the listed phases, one built by analogy with a form of Ba₃P₄.", "No moments survive from a start with parallel spins.", "The band gap is direct, at Γ.", "At its size, the gap in r²SCAN+rVV10 is typically 20 to 40% too narrow, by our tests, and can be under half the real one."]}, "run_times": {"relaxation_and_ground_state": ["The learned potential PET-MAD, first guess at the structure, which DFT may not use (14 atoms): 11 s on 4 vCPUs (Intel Xeon).", "r²SCAN+rVV10 single point, 3 runs (14 atoms): from 1.7 min (32 k-points) to 4.2 min (24 k-points, spin-polarised) on 4 vCPUs (Intel Xeon), summing to 7.9 min.", "r²SCAN+rVV10 relaxation (14 atoms, 45 k-points, 8 steps): 3.2 min on 16 vCPUs (AMD EPYC).", "r²SCAN+rVV10 single point with band energies (14 atoms, 48 k-points, bands at 88 k-points): 78 s on 16 vCPUs (Intel Xeon).", "r²SCAN+rVV10 single point with band energies (14 atoms, 48 k-points, bands at 4 k-points): 94 s on 4 vCPUs (Intel Xeon).", "r²SCAN+rVV10+SOC single point with band energies (14 atoms, 32 k-points, bands at 8 k-points): 88 s on 16 vCPUs (AMD EPYC).", "Together these used 2.2 vCPU-hours."]}}